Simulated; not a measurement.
{"series": "Ru(C2H5)(CO)*, on the clean faces of conductors", "what_changes": "the face", "about": "These values are gathered from the members' own records, and the series may have further members that aren't given here. A pair of members is compared in the methods that have both. The methods disagree on it if two put it in opposite orders, each by more than any stated margin, and it's otherwise too close to tell if one is within that margin. Signs are counted likewise. A percentage is null where the mean size is within the margin. Agreement between methods doesn't show that they're right.", "quantities": [{"quantity": "the energy of Ru(solid) + 3 CH4(g) + H2O(g) → Ru(C2H5)(CO)* + 4.5 H2(g), in eV", "methods_and_checks": ["Plane-wave PAW DFT. rev-vdW-DF2 made the structures and vibrations, from starts that learned potentials proposed, and r²SCAN+rVV10, optB88-vdW and RPBE are single points on those structures. optB88-vdW is close kin to rev-vdW-DF2, so their agreement shows little, and RPBE has no dispersion, so it binds large fragments too weakly. A star marks what is adsorbed. Each fragment is alone in its cell on a clean face, where a film that grows is crowded and rough. Energies are electronic, with no zero-point energy unless they say so. Against 9 binding energies of H, O and small molecules on Ru, Rh and Ir, derived from measurements, the mean absolute error was 0.33 eV (29% of the mean size) in rev-vdW-DF2, 0.49 (43%) in r²SCAN+rVV10, 0.33 (29%) in optB88-vdW and 0.29 (25%) in RPBE. In rev-vdW-DF2, all of them were too strong. RPBE's error is mostly that of NH₃ and two alkanes, which it binds too weakly or not at all. In rev-vdW-DF2, 7 differences between them of over 0.2 eV (0.61 on average) were 25% off, and 100% had the right sign. So rev-vdW-DF2 missed our pass mark (0.2 eV and 25%, with differences under 50% off and 85% right in sign). Trends between faces are barely tested. No measured case had a halogen, a precursor or a large ligand, or was on Mo or a compound. In all 26 whole reactions that were checked against tabulated enthalpies (of metal halides, carbonyls and RuO₄), all four methods put the way from the gaseous precursor to the film too far uphill, by a mean 1.6 to 1.9 eV a molecule (47% to 57% of the mean size). Their spread doesn't show this error, and how it's shared among the steps is unknown."], "members": [{"member": "Ru(0001)", "note": "In DFT 1 of its 5 starts didn't stay whole, and the lowest of those became Ru(C2H5)* + CO*, so this minimum may be a high and short-lived one, whose energy is no guide to how strongly the face binds it.", "rev-vdW-DF2": 2.8, "r²SCAN+rVV10": 2.93, "optB88-vdW": 2.73, "RPBE": 3.83}, {"member": "Ru(10-11)", "rev-vdW-DF2": 2.13, "r²SCAN+rVV10": 2.22, "optB88-vdW": 2.12, "RPBE": 3.27}, {"member": "Ru(10-15)", "rev-vdW-DF2": 1.66, "r²SCAN+rVV10": 1.72, "optB88-vdW": 1.65, "RPBE": 2.84}], "agreement": {"margin": 0.05, "all methods but RPBE": {"on_each_member's_sign": {"agree": 3, "disagree": 0}, "on_each_pair's_order": {"agree": 3, "disagree": 0}}, "all methods": {"on_each_member's_sign": {"agree": 3, "disagree": 0}, "on_each_pair's_order": {"agree": 3, "disagree": 0}}, "r²SCAN+rVV10 against rev-vdW-DF2": {"on_each_member's_sign": {"agree": 3, "disagree": 0}, "on_each_pair's_order": {"agree": 3, "disagree": 0}, "mean_difference": 0.0933, "mean_absolute_difference_as_percent_of_the_mean_size": 4.2, "mean_absolute_difference_in_changes_between_members_as_percent_of_their_mean_size": 6.1}, "optB88-vdW against rev-vdW-DF2": {"on_each_member's_sign": {"agree": 3, "disagree": 0}, "on_each_pair's_order": {"agree": 3, "disagree": 0}, "mean_difference": -0.03, "mean_absolute_difference_as_percent_of_the_mean_size": 1.4, "mean_absolute_difference_in_changes_between_members_as_percent_of_their_mean_size": 5.3}, "RPBE against rev-vdW-DF2": {"on_each_member's_sign": {"agree": 3, "disagree": 0}, "on_each_pair's_order": {"agree": 3, "disagree": 0}, "mean_difference": 1.12, "mean_absolute_difference_as_percent_of_the_mean_size": 50.8, "mean_absolute_difference_in_changes_between_members_as_percent_of_their_mean_size": 13.2}}}]}